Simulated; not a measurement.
{"series": "Core levels of the products of the adsorption of the hydrides of Ge, As, Se and Br on bare Ir(111)", "what_changes": "the element", "about": "These values are gathered from the members' own records, and the series may have further members that aren't given here. A pair of members is compared in the methods that have both. The methods disagree on it if two put it in opposite orders, each by more than any stated margin, and it's otherwise too close to tell if one is within that margin. Signs are counted likewise. A percentage is null where the mean size is within the margin. Agreement between methods doesn't show that they're right.", "quantities": [{"quantity": "shift of the named atom's line from the free molecule's, in eV", "methods_and_checks": ["Plane-wave PAW DFT in VASP 6.6.1, as the difference of total energies with and without a core hole, corrected on a surface for the hole's periodic images. Each functional takes the same structure, which r²SCAN+rVV10 in our DFT code relaxed, mostly from a learned potential's proposal. Each element's binding energies are tied to one measured line, so the functionals' agreement on their size shows little, and it's their changes between members that test them. The runs have a frozen core, and on our test molecules r²SCAN's 2p shifts of Al, Si, P and S were on average 6 to 7% larger than all-electron PySCF's, by up to 0.6 eV, and some metals' were off by as large a share or more. A small shift whose initial- and final-state parts nearly cancel can be off by a larger one. A member with unlike atoms of an element gives the sort that its note names. Unless the quantity names an element, that atom can be of another element from one member to the next, as the one that binds comes first. Outside metals each face has its own zero, its vacuum level, so a change of binding energy between faces includes that of their potentials, and spectra wouldn't show it as it stands. Members can differ in their site and coverage, and their own records have the known errors."], "members": [{"member": "GeH4", "note": "3d5/2 of Ge in GeH, bonded to H, and to 3 Ir of the surface; counted from free GeH4's Ge bonded to 4 H; its sort is unchecked against measurements", "r²SCAN": -1.98, "RPBE": -2.07, "PBEsol": -1.78}, {"member": "AsH3", "note": "3d5/2 of As, bonded to 3 Ir of the surface; counted from free AsH3's As bonded to 3 H; its sort is unchecked against measurements", "r²SCAN": -2.74, "RPBE": -2.8, "PBEsol": -2.46}, {"member": "H2Se", "note": "3d5/2 of Se, bonded to 3 Ir of the surface; counted from free H2Se's Se bonded to 2 H; its sort is unchecked against measurements", "r²SCAN": -2.52, "RPBE": -2.59, "PBEsol": -2.26}, {"member": "HBr", "note": "3d5/2 of Br, bonded to 3 Ir of the surface; counted from free HBr's Br bonded to H", "r²SCAN": -2.55, "RPBE": -2.64, "PBEsol": -2.35}], "agreement": {"margin": 0.1, "all methods": {"on_each_member's_sign": {"agree": 4, "disagree": 0}, "on_each_pair's_order": {"agree": 5, "disagree": 0, "too_close_to_tell": 1}}, "RPBE against r²SCAN": {"on_each_member's_sign": {"agree": 4, "disagree": 0}, "on_each_pair's_order": {"agree": 5, "disagree": 0, "too_close_to_tell": 1}, "mean_difference": -0.0775, "mean_absolute_difference_as_percent_of_the_mean_size": 3.2, "mean_absolute_difference_in_changes_between_members_as_percent_of_their_mean_size": 4.8}, "PBEsol against r²SCAN": {"on_each_member's_sign": {"agree": 4, "disagree": 0}, "on_each_pair's_order": {"agree": 5, "disagree": 0, "too_close_to_tell": 1}, "mean_difference": 0.235, "mean_absolute_difference_as_percent_of_the_mean_size": 9.6, "mean_absolute_difference_in_changes_between_members_as_percent_of_their_mean_size": 13.0}}}, {"quantity": "shift from the substrate's own line, of a surface atom that the species has changed, in eV", "methods_and_checks": ["Plane-wave PAW DFT in VASP 6.6.1, as the difference of total energies with and without a core hole, corrected on a surface for the hole's periodic images. Each functional takes the same structure, which r²SCAN+rVV10 in our DFT code relaxed, mostly from a learned potential's proposal. Each element's binding energies are tied to one measured line, so the functionals' agreement on their size shows little, and it's their changes between members that test them. The runs have a frozen core, and on our test molecules r²SCAN's 2p shifts of Al, Si, P and S were on average 6 to 7% larger than all-electron PySCF's, by up to 0.6 eV, and some metals' were off by as large a share or more. A small shift whose initial- and final-state parts nearly cancel can be off by a larger one. A member with unlike atoms of an element gives the sort that its note names. Unless the quantity names an element, that atom can be of another element from one member to the next, as the one that binds comes first. Outside metals each face has its own zero, its vacuum level, so a change of binding energy between faces includes that of their potentials, and spectra wouldn't show it as it stands. Members can differ in their site and coverage, and their own records have the known errors."], "members": [{"member": "GeH4", "note": "4f7/2 of surface Ir bonded to H and 9 Ir, and to Ge of the species; its sort is unchecked against measurements", "r²SCAN": -0.32, "RPBE": -0.32, "PBEsol": -0.33}, {"member": "AsH3", "note": "4f7/2 of surface Ir bonded to 9 Ir, and to As of the species; its sort is unchecked against measurements", "r²SCAN": -0.35, "RPBE": -0.35, "PBEsol": -0.35}, {"member": "H2Se", "note": "4f7/2 of surface Ir bonded to 9 Ir, and to Se of the species; its sort is unchecked against measurements", "r²SCAN": -0.29, "RPBE": -0.28, "PBEsol": -0.28}, {"member": "HBr", "note": "4f7/2 of surface Ir bonded to 9 Ir, and to Br of the species", "r²SCAN": -0.37, "RPBE": -0.36, "PBEsol": -0.34}], "agreement": {"margin": 0.1, "all methods": {"on_each_member's_sign": {"agree": 4, "disagree": 0}, "on_each_pair's_order": {"agree": 0, "disagree": 0, "too_close_to_tell": 6}}, "RPBE against r²SCAN": {"on_each_member's_sign": {"agree": 4, "disagree": 0}, "on_each_pair's_order": {"agree": 0, "disagree": 0, "too_close_to_tell": 6}, "mean_difference": 0.005, "mean_absolute_difference_as_percent_of_the_mean_size": 1.5, "mean_absolute_difference_in_changes_between_members_as_percent_of_their_mean_size": null}, "PBEsol against r²SCAN": {"on_each_member's_sign": {"agree": 4, "disagree": 0}, "on_each_pair's_order": {"agree": 0, "disagree": 0, "too_close_to_tell": 6}, "mean_difference": 0.0075, "mean_absolute_difference_as_percent_of_the_mean_size": 3.8, "mean_absolute_difference_in_changes_between_members_as_percent_of_their_mean_size": null}}}]}